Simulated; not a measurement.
{"series": "Cs through openings in monolayer GaS", "what_changes": "the opening", "about": "These values are gathered from the members' own records, and the series may have further members that aren't given here. A pair of members is compared in the methods that have both. The methods disagree on it if two put it in opposite orders, each by more than any stated margin, and it's otherwise too close to tell if one is within that margin. Signs are counted likewise. A percentage is null where the mean size is within the margin. Agreement between methods doesn't show that they're right.", "quantities": [{"quantity": "the barrier for one neutral atom to pass through, from where it lands on the upper face (0 where it falls into the opening; a low one can hide a deep trap, as it leaves out the energy to get away), in eV", "methods_and_checks": ["Plane-wave PAW DFT in our DFT code, on a neutral, free-standing sheet. r²SCAN+rVV10 (in TaS₂ and NbS₂, rev-vdW-DF2) relaxed the minima and paths, which the learned potential PET-MAD-S 1.6 proposed, and the other functionals are single points at its structures. The barriers are unchecked, as we found no measured one for a metal's passage through a known opening. Against related measurements, mostly on supported sheets or bulk crystals, r²SCAN+rVV10 missed two of our marks. Taking a top under the free atom's energy plus 0.3 eV as passable, it gave 4 of 5 reported outcomes (3 of them inferred with DFT's help), but not the only one that was blocked, Au at bilayer silica. For K on graphene it gave a binding 46% (0.46 eV) stronger, and a height just over 7% lower, than those on graphite, against marks of 25% and 7%. It met our marks on 6 bond lengths in graphene's holes (1.2% off on average; 4 are EXAFS fits of N-doped carbon powders) and on adatoms' sites and magnetism (5 of 6 right, but not Co's site). The search can miss a lower path or minimum. A second one, with other random starts and twice the effort, moved 5 of 58 random cases' barriers by over 0.1 eV: one down by 0.4 eV (53%), and four up by 8 to 14%. Another learned potential led DFT to a barrier over 0.1 eV lower in 2 of 27 (by 4 to 5%), and to such a deeper minimum in 1 of 28 (by 7% of its binding). Cells about twice as large moved 10 barriers by 0.05 eV on average (1.5% of their mean, but 45% of the smallest), and their binding energies by up to 7%, though the cases that depend most on the k-mesh weren't among them. In 4 cases VASP, on the same structures, differed by up to 0.02 eV in the barrier (at most 8%) and up to 0.13 eV in the binding energy (29% of that one)."], "members": [{"member": "no defect", "note": "The finer k-mesh moved r²SCAN+rVV10's barrier from 4.66 to 4.94 eV, so it probably depends on the cell's size too. On that mesh the guest leaves a band partly filled, which at this coverage costs an energy that a lone atom wouldn't pay.", "r²SCAN+rVV10": 4.94, "HSE06+rVV10": 4.71, "rev-vdW-DF2": 4.42, "RPBE": 4.62}, {"member": "one S vacancy in the upper face", "r²SCAN+rVV10": 5.32, "HSE06+rVV10": 5.18, "rev-vdW-DF2": 4.71, "RPBE": 5.17}], "agreement": {"margin": 0.1, "all methods": {"on_each_member's_sign": {"agree": 2, "disagree": 0}, "on_each_pair's_order": {"agree": 1, "disagree": 0}}, "HSE06+rVV10 against r²SCAN+rVV10": {"on_each_member's_sign": {"agree": 2, "disagree": 0}, "on_each_pair's_order": {"agree": 1, "disagree": 0}, "mean_difference": -0.185, "mean_absolute_difference_as_percent_of_the_mean_size": 3.6, "mean_absolute_difference_in_changes_between_members_as_percent_of_their_mean_size": 23.7}, "rev-vdW-DF2 against r²SCAN+rVV10": {"on_each_member's_sign": {"agree": 2, "disagree": 0}, "on_each_pair's_order": {"agree": 1, "disagree": 0}, "mean_difference": -0.565, "mean_absolute_difference_as_percent_of_the_mean_size": 11.0, "mean_absolute_difference_in_changes_between_members_as_percent_of_their_mean_size": 23.7}, "RPBE against r²SCAN+rVV10": {"on_each_member's_sign": {"agree": 2, "disagree": 0}, "on_each_pair's_order": {"agree": 1, "disagree": 0}, "mean_difference": -0.235, "mean_absolute_difference_as_percent_of_the_mean_size": 4.6, "mean_absolute_difference_in_changes_between_members_as_percent_of_their_mean_size": 44.7}}}, {"quantity": "the atom's binding energy in the deepest minimum that was found at the opening with the sheet's atoms in their places, from the free atom (positive where it binds), in eV", "methods_and_checks": ["Plane-wave PAW DFT in our DFT code, on a neutral, free-standing sheet. r²SCAN+rVV10 (in TaS₂ and NbS₂, rev-vdW-DF2) relaxed the minima and paths, which the learned potential PET-MAD-S 1.6 proposed, and the other functionals are single points at its structures. The barriers are unchecked, as we found no measured one for a metal's passage through a known opening. Against related measurements, mostly on supported sheets or bulk crystals, r²SCAN+rVV10 missed two of our marks. Taking a top under the free atom's energy plus 0.3 eV as passable, it gave 4 of 5 reported outcomes (3 of them inferred with DFT's help), but not the only one that was blocked, Au at bilayer silica. For K on graphene it gave a binding 46% (0.46 eV) stronger, and a height just over 7% lower, than those on graphite, against marks of 25% and 7%. It met our marks on 6 bond lengths in graphene's holes (1.2% off on average; 4 are EXAFS fits of N-doped carbon powders) and on adatoms' sites and magnetism (5 of 6 right, but not Co's site). The search can miss a lower path or minimum. A second one, with other random starts and twice the effort, moved 5 of 58 random cases' barriers by over 0.1 eV: one down by 0.4 eV (53%), and four up by 8 to 14%. Another learned potential led DFT to a barrier over 0.1 eV lower in 2 of 27 (by 4 to 5%), and to such a deeper minimum in 1 of 28 (by 7% of its binding). Cells about twice as large moved 10 barriers by 0.05 eV on average (1.5% of their mean, but 45% of the smallest), and their binding energies by up to 7%, though the cases that depend most on the k-mesh weren't among them. In 4 cases VASP, on the same structures, differed by up to 0.02 eV in the barrier (at most 8%) and up to 0.13 eV in the binding energy (29% of that one)."], "members": [{"member": "no defect", "note": "The finer k-mesh moved r²SCAN+rVV10's barrier from 4.66 to 4.94 eV, so it probably depends on the cell's size too. On that mesh the guest leaves a band partly filled, which at this coverage costs an energy that a lone atom wouldn't pay.", "r²SCAN+rVV10": 1.48, "HSE06+rVV10": 1.45, "rev-vdW-DF2": 1.35, "RPBE": 0.93}, {"member": "one S vacancy in the upper face", "r²SCAN+rVV10": 2.58, "HSE06+rVV10": 2.47, "rev-vdW-DF2": 2.28, "RPBE": 1.88}], "agreement": {"margin": 0.1, "all methods": {"on_each_member's_sign": {"agree": 2, "disagree": 0}, "on_each_pair's_order": {"agree": 1, "disagree": 0}}, "HSE06+rVV10 against r²SCAN+rVV10": {"on_each_member's_sign": {"agree": 2, "disagree": 0}, "on_each_pair's_order": {"agree": 1, "disagree": 0}, "mean_difference": -0.07, "mean_absolute_difference_as_percent_of_the_mean_size": 3.4, "mean_absolute_difference_in_changes_between_members_as_percent_of_their_mean_size": 7.3}, "rev-vdW-DF2 against r²SCAN+rVV10": {"on_each_member's_sign": {"agree": 2, "disagree": 0}, "on_each_pair's_order": {"agree": 1, "disagree": 0}, "mean_difference": -0.215, "mean_absolute_difference_as_percent_of_the_mean_size": 10.6, "mean_absolute_difference_in_changes_between_members_as_percent_of_their_mean_size": 15.5}, "RPBE against r²SCAN+rVV10": {"on_each_member's_sign": {"agree": 2, "disagree": 0}, "on_each_pair's_order": {"agree": 1, "disagree": 0}, "mean_difference": -0.625, "mean_absolute_difference_as_percent_of_the_mean_size": 30.8, "mean_absolute_difference_in_changes_between_members_as_percent_of_their_mean_size": 13.6}}}]}